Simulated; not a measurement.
{"fragment": "Ni(CH3CH(CH3)NCHCHNC(CH3)CH3)", "formula": "NiC8H15N2", "face": "Ni₂Al₃(10-11)", "about": "Part of a network of reactions for the thermal atomic layer deposition of Ni2Al3 on itself. The slab was cut from the crystal at rev-vdW-DF2's lattice (a = 4.023, c = 4.895 Å), and is 8.5 Å thick, with its lowest 56% of atoms held and Al outermost. In rev-vdW-DF2 it had the lowest surface energy of 27 endings of 9 low-index faces that aren't polar, each in its smallest cell, at chemical potentials midway between those of the film's equilibria with its two neighbouring solids. In rev-vdW-DF2's tests of this slab with Cl, CO and an adatom, a finer k-mesh than the energies' moved an energy of adsorption by up to 0.01 eV (0.9%), a wider cell (where the site was the same) by 0.01 eV (0.9%), and more held layers by 0.04 eV (2.9%), where the percentages are of those energies' mean size.", "method": "Plane-wave PAW DFT. rev-vdW-DF2 made the structures and vibrations, from starts that learned potentials proposed, and r²SCAN+rVV10, optB88-vdW and RPBE are single points on those structures. optB88-vdW is close kin to rev-vdW-DF2, so their agreement shows little, and RPBE has no dispersion, so it binds large fragments too weakly. A star marks what is adsorbed. Each fragment is alone in its cell on a clean face, where a film that grows is crowded and rough. Energies are electronic, with no zero-point energy unless they say so. The slab is Al96Ni48, with its lowest 80 atoms held, in a cell of 1.93 nm² by 27.5 Å, with a dipole correction. Its k-mesh is 2×2 shifted for structures and 3×3 for energies, which are extrapolated from a Gaussian smearing of 0.2 eV. Each energy had a search for lower electronic states. rev-vdW-DF2's also tested for a magnet, and the other methods have spin only where it found one. Free molecules and solids were relaxed in rev-vdW-DF2 too, in cells and meshes of their own, and each method has one cutoff for them and the slab. Atoms count as bonded within 1.22 times the sum of their covalent radii plus 0.1 Å, and hollows of different stacking aren't told apart. Wavenumbers are with the slab held still, so by the reduced mass the stretch of a bond to one of its atoms is too low, by up to about half where that atom is much the lighter.", "search": "The learned potential PET-MAD relaxed 112 starts, which were made by docking it at random sites. It then tried 96 changes to the lowest. Another learned potential relaxed 144 more starts. DFT relaxed 4 of the proposed structures.", "known_errors": ["Against 9 binding energies of H, O and small molecules on Ru, Rh and Ir, derived from measurements, the mean absolute error was 0.33 eV (29% of the mean size) in rev-vdW-DF2, 0.49 (43%) in r²SCAN+rVV10, 0.33 (29%) in optB88-vdW and 0.29 (25%) in RPBE. In rev-vdW-DF2, all of them were too strong. RPBE's error is mostly that of NH₃ and two alkanes, which it binds too weakly or not at all. In rev-vdW-DF2, 7 differences between them of over 0.2 eV (0.61 on average) were 25% off, and 100% had the right sign. So rev-vdW-DF2 missed our pass mark (0.2 eV and 25%, with differences under 50% off and 85% right in sign). Trends between faces are barely tested. No measured case had a halogen, a precursor or a large ligand, or was on Mo or a compound.", "In all 26 whole reactions that were checked against tabulated enthalpies (of metal halides, carbonyls and RuO₄), all four methods put the way from the gaseous precursor to the film too far uphill, by a mean 1.6 to 1.9 eV a molecule (47% to 57% of the mean size). Their spread doesn't show this error, and how it's shared among the steps is unknown.", "A random 75 early fragments were searched again, about three times as hard and from another seed. In rev-vdW-DF2 that found a state over 0.1 eV lower (3% of a mean formation energy) in 6 of them, by at most 0.8 eV. The larger ones among them had had about 50 to 65 starts on PET-MAD, where later ones have 112."], "first_starts_that_became_something_else_on_PET-MAD": {"Ni(CH3CH(CH3)NCCHNC(CH3)CH3)* + H*": 1}, "formation_energy_eV": {"reaction": "Ni(solid) + 8 CH4(g) + 2 NH3(g) → Ni(CH3CH(CH3)NCHCHNC(CH3)CH3)* + 11.5 H2(g)", "rev-vdW-DF2": 5.19, "r²SCAN+rVV10": 6.19, "optB88-vdW": 4.91, "RPBE": 8.4, "range": "3.49 eV, 57% of their mean size (1.28 eV without RPBE)", "signs": "agree"}, "in_rev-vdW-DF2": {"bonded": "Ni to 4 Al; C to 1 Al; N to 1 Al (×2)", "bonds_to_the_slab_Å": {"Ni1–Al(s)": [2.31, 2.34, 2.41, 2.42], "C6–Al(s)": [2.12], "N11–Al(s)": [2.02], "N16–Al(s)": [1.96]}, "own_bonds_Å": {"C2–C6": 1.53, "C6–C7": 1.53, "Ni1–N11": 2.12, "C6–N11": 1.52, "N11–C12": 1.4, "C12–C14": 1.36, "Ni1–N16": 2.04, "C14–N16": 1.42, "N16–C17": 1.49, "C17–C19": 1.53, "C17–C23": 1.53}, "bader_charge_e": -3.26, "bader_charges_e": {"Ni1": -1.24, "C2": 0.01, "C6": -0.26, "C7": 0.01, "N11": -1.26, "C12": 0.3, "C14": 0.26, "N16": -1.31, "C17": 0.34, "C19": 0.01, "C23": 0.02}, "work_function_eV": {"clean": 3.88, "with_it": 3.71}, "largest_move_of_a_slab_atom_Å": 0.37, "poses_and_their_eV_above_it_on_the_structures_mesh": [["Ni to 4 Al; C to 1 Al; N to 1 Al (×2)", 0.0], ["Ni to 4 Al; C to 1 Al; N to 1 Al (×2)", 0.04], ["Ni to 4 Al; C to 1 Al (×2); N to 2 Al", 0.33]], "structure_Å": "Ni1 0.00 0.00 1.42; C2 0.83 -3.17 2.76; H3 1.54 -2.60 2.14; H4 0.81 -2.66 3.74; H5 1.23 -4.19 2.90; C6 -0.57 -3.21 2.14; C7 -1.47 -4.01 3.08; H8 -2.50 -4.13 2.70; H9 -1.06 -5.02 3.20; H10 -1.53 -3.55 4.08; N11 -1.04 -1.78 1.93; C12 -2.19 -1.34 2.57; H13 -2.88 -2.07 3.01; C14 -2.51 -0.02 2.66; H15 -3.44 0.28 3.15; N16 -1.64 0.98 2.15; C17 -1.37 2.12 3.07; H18 -0.83 2.87 2.46; C19 -2.65 2.79 3.60; H20 -2.39 3.73 4.11; H21 -3.35 3.02 2.78; H22 -3.17 2.15 4.33; C23 -0.45 1.68 4.21; H24 -0.93 0.89 4.80; H25 0.50 1.30 3.81; H26 -0.23 2.53 4.88; Al(s) 1.07 1.70 0.09; Al(s) -1.06 -1.46 -0.06; Al(s) -1.66 1.28 0.22; Al(s) 1.63 -0.88 0.03; Al(s) -0.53 -4.12 0.22"}, "run_times": ["a search for a fragment's poses with the learned potential PET-MAD (170 atoms): 1,829 s on 16 vCPUs (AMD EPYC).", "relaxations with a learned potential, and not DFT (170 atoms): 33 s on one shared H100.", "rev-vdW-DF2 relaxation of a slab, 5 runs (144 to 170 atoms): 128 to 1,482 s each on 16 vCPUs (AMD EPYC, Intel Xeon).", "rev-vdW-DF2 single point on a slab, with a search for lower electronic states, 2 runs (144 atoms): 99 to 707 s each on 16 vCPUs (AMD EPYC, Intel Xeon).", "r²SCAN+rVV10 single point on a slab, with a search for lower electronic states, 2 runs (144 to 170 atoms): 380 to 626 s each on 16 vCPUs (Intel Xeon).", "optB88-vdW single point on a slab, with a search for lower electronic states, 2 runs (144 to 170 atoms): 102 to 713 s each on 16 vCPUs (AMD EPYC, Intel Xeon).", "RPBE single point on a slab, with a search for lower electronic states, 2 runs (144 to 170 atoms): 76 to 142 s each on 16 vCPUs (AMD EPYC, Intel Xeon).", "a run of the DFT code that needed more memory (170 atoms): 352 s on 16 vCPUs (Intel Xeon).", "rev-vdW-DF2 single point on a slab, with a search for lower electronic states (170 atoms): 1,013 s on 32 vCPUs (Intel Xeon).", "rev-vdW-DF2 force constants of an adsorbate by finite differences in the DFT code, 5 runs (170 atoms): 1,076 to 4,728 s each on 16 vCPUs (AMD EPYC, Intel Xeon)."]}